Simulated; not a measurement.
{"material": "a (111) superlattice of rock-salt SrO and BaO, with 2 and 2 planes of cations in turn, stress-free", "wanted": "its energy against competing phases", "series": ["a (hkl) superlattice of rock-salt SrO and BaO, with 2 and 2 planes of cations in turn, stress-free: the layers' plane changes", "a (111) superlattice of rock-salt SrO and BaO, stress-free: the number of planes of each changes"], "method": "Plane-wave PAW DFT in VASP 6.6.1 (a patched build, r10), at 0 K and without spin, in a neutral periodic cell, Sr₈Ba₈O₁₆. It has a cutoff of 600 eV, mostly the GW potentials, a correction for Pulay stress, and 16 k-points, moved a quarter of a step off Γ. The learned potential PET-MAD searched for distortions from 34 shaken starts, and PBEsol relaxed its lowest minimum. Each functional relaxed the atoms and the lattice itself, and went on downhill wherever a vibration at Γ was unstable, alone or with a strain, whose stiffness was taken from the learned potential. So only distortions with this cell's period were tried. Each other phase has its own search and relaxations, in a cell and on a k-mesh of its own. HSE06's energies are for the r²SCAN+rVV10 structures, as PBEsol's on a fine k-mesh plus the hybrid's change from it on a coarse one.", "definitions": "A formula unit is that of the undoped host, SrO, with its share of any added or missing atoms. Energies have no zero-point or thermal part, and no surfaces. A cell's framework is the bonds of the cations on Sr's sites, up to 1.3 times each one's mean length. The cell counts as its phase while it keeps most of the ideal framework's bonds, gains few others, and keeps roughly its shape, so it may be tilted, distorted, or rebuilt around a dopant. Coordinations are Hoppe's effective ones. Other compounds of these elements, which weren't tried, may lie lower.", "known_errors": ["Against measurements, where the first method is judged by marks that were set beforehand.", "Whether (Be,Mg)O films grow as rock salt or as wurtzite, in r²SCAN+rVV10, PBEsol, the LDA and HSE06: it's right in 2, 2, 2 and 2 of 2 (mark 100%). That passes.", "No superlattice has a check against measurements.", "No energy of splitting has a check against measurements.", "In four cases, finer k-meshes moved these energies by up to 1.5 meV per formula unit (6% of that difference), and HSE06's by up to 4 meV (1% of that one).", "The learned potential slightly favours polar forms. Of the first 135 cells that were searched again from another seed, two ended lower, by 1 and 4 meV per formula unit. "], "a_formula_unit_could_split_into": {"rock-salt SrO": 0.5, "rock-salt BaO": 0.5}, "its energy over the compounds into which it could split, in meV per formula unit": {"r²SCAN+rVV10": 45.3, "PBEsol": 41.0, "LDA": 43.0, "HSE06": 46.2, "methods_agree_on_the_sign": "yes"}, "each_phase_in_r²SCAN+rVV10": {"rock-salt": {"space_group": "R-3m", "a_b_c_A": [5.332, 5.332, 5.332], "volume_per_formula_unit_A3": 37.89, "mean_bond_A_and_coordination": {"Sr": [2.61, 6.0], "Ba": [2.724, 6.0]}, "framework's_bonds": {"ideal": 96, "lost": 0, "new": 0}, "largest_shift_from_an_ideal_site_A": 0.2, "HSE06_gap_eV": 3.83}, "rock-salt SrO": {"space_group": "Fm-3m", "a_b_c_A": [5.142, 5.142, 5.142], "volume_per_formula_unit_A3": 33.99, "mean_bond_A_and_coordination": {"Sr": [2.571, 6.0]}, "framework's_bonds": {"ideal": 48, "lost": 0, "new": 0}, "largest_shift_from_an_ideal_site_A": 0.0, "HSE06_gap_eV": 4.81}, "rock-salt BaO": {"space_group": "Fm-3m", "a_b_c_A": [5.521, 5.521, 5.521], "volume_per_formula_unit_A3": 42.08, "mean_bond_A_and_coordination": {"Ba": [2.761, 6.0]}, "framework's_bonds": {"ideal": 48, "lost": 0, "new": 0}, "largest_shift_from_an_ideal_site_A": 0.0, "HSE06_gap_eV": 3.31}}, "run_times": ["a search with the learned potential PET-MAD, 3 runs (16 to 32 atoms): 40 to 58 s each on 16 vCPUs (AMD EPYC).", "PBEsol relaxation in VASP, 2 runs (32 atoms): 415 to 949 s each on 32 vCPUs (AMD EPYC, Intel Xeon).", "PBEsol forces on displaced atoms in VASP (32 atoms): 2,366 s on 32 vCPUs (AMD EPYC).", "r²SCAN+rVV10 relaxation in VASP (32 atoms): 1,819 s on 32 vCPUs (Intel Xeon).", "PBEsol permittivity and Born charges by perturbation theory in VASP, 2 runs (32 atoms): 2,574 to 3,583 s each on 32 vCPUs (AMD EPYC, Intel Xeon).", "r²SCAN+rVV10 forces on displaced atoms in VASP, 2 runs (32 atoms): 1,308 to 1,490 s each on 32 vCPUs (AMD EPYC, Intel Xeon).", "r²SCAN+rVV10 relaxation under constant forces in VASP (32 atoms): 1,648 s on 32 vCPUs (AMD EPYC).", "r²SCAN+rVV10 levels on a fine mesh in VASP (32 atoms): 836 s on 32 vCPUs (Intel Xeon).", "PBEsol relaxation under constant forces in VASP (32 atoms): 443 s on 32 vCPUs (Intel Xeon).", "PBEsol levels on a fine mesh in VASP, 2 runs (32 atoms): 254 to 410 s each on 32 vCPUs (AMD EPYC, Intel Xeon).", "LDA relaxation in VASP (32 atoms): 673 s on 32 vCPUs (AMD EPYC).", "LDA forces on displaced atoms in VASP (32 atoms): 628 s on 32 vCPUs (Intel Xeon).", "LDA permittivity and Born charges by perturbation theory in VASP (32 atoms): 3,588 s on 32 vCPUs (AMD EPYC).", "LDA relaxation under constant forces in VASP (32 atoms): 540 s on 32 vCPUs (Intel Xeon).", "LDA levels on a fine mesh in VASP (32 atoms): 262 s on 32 vCPUs (Intel Xeon).", "HSE06 single point in VASP, 3 runs (16 to 32 atoms): 338 to 1,044 s each on 32 vCPUs (AMD EPYC, Intel Xeon).", "dielectric-dependent hybrid single point in VASP (32 atoms): 871 s on 32 vCPUs (AMD EPYC).", "PBEsol relaxation in VASP, 4 runs (16 atoms): 122 to 214 s each on 16 vCPUs (AMD EPYC).", "PBEsol forces on displaced atoms in VASP, 2 runs (16 atoms): 356 to 486 s each on 16 vCPUs (AMD EPYC).", "r²SCAN+rVV10 relaxation in VASP, 2 runs (16 atoms): 925 to 1,218 s each on 16 vCPUs (AMD EPYC).", "PBEsol permittivity and Born charges by perturbation theory in VASP, 2 runs (16 atoms): 752 to 1,070 s each on 16 vCPUs (AMD EPYC).", "r²SCAN+rVV10 forces on displaced atoms in VASP, 3 runs (16 atoms): 663 to 1,448 s each on 16 vCPUs (AMD EPYC).", "LDA relaxation in VASP, 2 runs (16 atoms): 287 to 299 s each on 16 vCPUs (AMD EPYC).", "LDA forces on displaced atoms in VASP, 2 runs (16 atoms): 158 to 439 s each on 16 vCPUs (AMD EPYC, Intel Xeon).", "PBEsol levels on a fine mesh in VASP, 2 runs (16 atoms): 141 to 188 s each on 16 vCPUs (AMD EPYC, Intel Xeon)."]}